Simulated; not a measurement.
{"formula": "MnNpO4", "space_group": "Cmmm", "property": "Mössbauer parameters", "of": {"nucleus": "237Np"}, "method": {"name": "r²SCAN", "program": "dft", "known_error": "In our tests its isomer shifts missed 6 measured ones by 6 mm/s on average, of a range of 92."}, "notes": ["The parameters are for atoms at rest. They are calculated with harder PAW data than usual. Velocities are for the γ ray of 59.54 keV. They are calculated without the U, on the structure and in the magnetic order that r²SCAN+U gave. The coupling is eQVzz, for the ground level's tabulated quadrupole moment Q of +3886 mb (Stone, IAEA, INDC(NDS)-0833, 2021).", "The isomer shift is against NpAl₂, from the density at the nucleus by a straight line that is fitted to the measured shifts of 6 sites. So few sites, of which only one is in a metal, make the known error itself unsure. The one of Np(VI) was missed by 16 mm/s when it was left out of the fit. We haven't compared this nucleus's calculated couplings with measured ones.", "Spin–orbit coupling is left out, which can move the gradients at and beside Np. In our tests it moved some heavy elements' by next to nothing, and Bi's in Bi₂Se₃ by over half.", "The gradients are those of the magnetic state, whose order, uneven filling of the orbitals or slight distortion can give a site a gradient or an asymmetry that the structure's symmetry forbids.", "The remaining notes are on the crystal's structure and ground state.", "The ground state's moments on neptunium are the spins alone, without the orbital moments that spin–orbit coupling brings. The real moments on neptunium, and their order, may be quite different, or they may vanish.", "r²SCAN+U can choose the wrong magnetic order, or give one to a crystal that really has none."], "caution": "The crystal's structure or ground state is in some doubt; see the notes after the results.", "structure": {"cell": {"a": 6.604, "b": 6.558, "c": 3.488}, "sites": [["Mn", "2a", 0, 0, 0], ["Np", "2c", 0.5, 0, 0.5], ["O", "4h", 0.2015, 0, 0.5], ["O", "4i", 0, 0.2995, 0]], "relaxed_in": "r²SCAN+U (U = 1.7 eV on Mn and 1 eV on Np)", "starting_structure": "a calculated one, made by putting other elements into a structure from the Materials Project or the Crystallography Open Database and relaxing it with the learned potential PET-OMat"}, "values": {"sites": {"Np": {"isomer_shift_mm_per_s": -44, "quadrupole_coupling_mm_per_s": null}}}, "ground_state": {"method": "r²SCAN+U", "program": "dft", "energy_above_hull_meV_per_atom": 79, "magnetic_order": "ferromagnetic", "kind_of_order_is_decided_in_this_method": false}, "notes_on_the_results": {"notes": ["At Np the calculation gives a quadrupole coupling eQVzz of −114.55 mm/s, from Vzz = −58.5 along c and η = 0.36, with Vzz in 10²¹ V/m².", "No quadrupole coupling is given as a value, since the f shell may be partly filled, and this calculation can't be relied on for which of its orbitals are filled.", "No hyperfine field is given, since at Np it usually comes mostly from the 5f electrons' orbital moment, which needs spin–orbit coupling.", "The remaining notes are on the crystal's structure and ground state.", "The electrons with a U may settle in several states, and this is the lowest that a search found in this cell.", "The crystal comes out as a metal with its U, which suits insulators: a U favours moments, and an order of charges or orbitals that would open a gap can be missed."]}, "run_times": {"this_property": ["r²SCAN single point, 2 runs (6 atoms, spin-polarised): 27 s (128 k-points) and 93 s (1,152 k-points) on 4 vCPUs (Intel Xeon).", "r²SCAN single point with electric field gradients, 2 runs (6 atoms, spin-polarised, 800 eV cutoff): 30 s (2,352 k-points) and 53 s (5,184 k-points) on 16 vCPUs (AMD EPYC).", "Together these used 30 vCPU-minutes."]}}